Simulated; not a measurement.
{"formula": "Na3Y2MnSe6", "space_group": "C2/m", "property": "magnetic ground state among collinear orders", "method": {"name": "r²SCAN", "program": "dft", "known_error": "On metals of V to Ni other than oxides and halides in our tests, it told rightly whether a magnet has a net moment or is an antiferromagnet in 82 of 96, made strong magnets' net moments 14% too large on average, and gave moments to 13 of 22 that have no magnetic order. Its competing phases and elements may have used any of our builds. Put on one zero, their energies agreed within 0.13 meV per atom in nine of ten, but about one magnetic run in fifty ended in another state."}, "notes": ["The moments are spins alone, and a site's is that within a sphere whose radius is about 0.4 of its atom's shortest bond.", "A label such as Se1 counts that element's sites, in the structure's order.", "The polarisation is averaged over about 0.1 eV.", "Without a U, r²SCAN can turn an insulating sulfide or selenide with moments into a metal, as r²SCAN did GaV₄S₈ in our tests, though most such metals had no gap in HSE06 either.", "r²SCAN can give a metal moments that are too large, or that the real one lacks, and can choose the wrong order."], "caution": "Some of these results are doubtful; see the notes after them.", "values": {"magnetic_order": "ferromagnetic", "kind_of_order_is_decided_in_this_method": true, "net_moment_μB_per_formula_unit": 4.0, "magnetisation_T": 0.16, "site_moments_μB": {"Mn": 3.98, "Se1": -0.07}, "spin_polarisation_at_fermi_level_percent": 100, "whole_band_gap_of_the_insulating_spin_eV": 1.99, "list_of_orders": [{"order": "parallel spins", "energy_meV_per_magnetic_atom": 0}, {"order": "spins opposed in none of the Mn–Mn pairs at 6.94 Å, all at 7.00 Å and all at 7.28 Å", "energy_meV_per_magnetic_atom": 4.7}, {"order": "spins opposed in none of the Mn–Mn pairs at 6.94 Å, none at 7.00 Å and all at 7.28 Å", "energy_meV_per_magnetic_atom": 6.0}, {"order": "spins opposed in all of the Mn–Mn pairs at 6.94 Å, half at 7.00 Å and none at 7.28 Å", "energy_meV_per_magnetic_atom": 6.1}]}, "structure": {"cell": {"a": 6.941, "b": 12.164, "c": 7.277, "beta": 108.19}, "sites": [["Na", "2a", 0, 0, 0], ["Na", "4g", 0, 0.331, 0], ["Y", "4h", 0, 0.1688, 0.5], ["Mn", "2d", 0, 0.5, 0.5], ["Se", "4i", 0.2682, 0, 0.7144], ["Se", "8j", 0.2374, 0.3412, 0.7293]], "relaxed_in": "r²SCAN", "starting_structure": "a calculated one from the Alexandria database"}, "ground_state": {"method": "r²SCAN", "program": "dft", "energy_above_hull_meV_per_atom": 41}, "notes_on_the_results": {"notes": ["By their coarse meshes of k-points, the list's energies can be several meV off.", "This is the lowest state found from six collinear starts. The list's distances and energies, per Mn, are from rougher runs with fewer k-points, on the structure relaxed from parallel spins. With the full k-points, and relaxed only where that promised a gain, the best other state lies 4.7 meV per Mn higher. The list leaves out further states, from +7.1 up.", "The ground state's Fermi level lies about 0.3 eV below a gap of about 1.3 eV, with 1 hole between them for every 12 atoms. It is a half-metal, with its gap in the minority spin."]}}